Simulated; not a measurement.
{"formula": "Ca3Au4Zn4", "space_group": "Immm", "property": "Bader charges", "method": {"name": "r²SCAN, with Bader's analysis of the density", "program": "our DFT code", "known_error": "In our tests on over 100 crystals, our DFT code's and VASP's mean charges of an element differed by 0.01 e in the median, and by about 0.3 e at most, in perchlorates, where our DFT code's match a calculation with all the electrons."}, "notes": ["Sites are numbered by element in the order of the structure's list, and are given only where an element's atoms differ by 0.05 e or more.", "A Bader charge is not an oxidation state: in a salt it's usually smaller, and in an alloy it also counts how the atoms share the space.", "Our own script averages the atoms' charges, and gives any maximum of the density on a bond between two like atoms of a non-metal or metalloid to those atoms.", "Electrons between the atoms, as in an electride, count as an atom's unless the density has a maximum there.", "The values leave out spin–orbit coupling."], "structure": {"cell": {"a": 3.888, "b": 4.388, "c": 27.241}, "sites": [["Ca", "2a", 0, 0, 0], ["Ca", "4j", 0.5, 0, 0.3539], ["Au", "4i", 0, 0, 0.449], ["Au", "4j", 0.5, 0, 0.1907], ["Zn", "4i", 0, 0, 0.2542], ["Zn", "4j", 0.5, 0, 0.0972]], "relaxed_in": "r²SCAN", "starting_structure": "a calculated one from the Alexandria database"}, "values": {"mean_charges_e": {"Ca": 1.45, "Au": -1.2, "Zn": 0.12}, "charges_of_unlike_sites_e": {"Au1": -1.15, "Au2": -1.25, "Zn1": 0.28, "Zn2": -0.05}, "mean_basin_volumes_Å3": {"Ca": 14.2, "Au": 29.7, "Zn": 17.8}}, "ground_state": {"method": "r²SCAN", "program": "our DFT code", "energy_above_hull_meV_per_atom": 25, "magnetic_order": "none"}, "notes_on_the_results": {"notes": ["The remaining notes are on the crystal's structure and ground state.", "The crystal lies 25 meV per atom above another structure of this formula, one built by analogy with a form of Ca₃Au₄Cd₄, in space group Immm too but with its atoms arranged differently."]}, "run_times": {"this_property": ["Our DFT code, r²SCAN single point with Bader charges (11 atoms, 392 k-points): 51 s on 4 vCPUs (AMD EPYC)."]}}